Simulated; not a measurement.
{"formula": "CaZnGe", "space_group": "P6_3/mmc", "property": "Seebeck coefficient against doping and temperature", "of": {"carriers": "electrons"}, "method": {"name": "Boltzmann equation at a constant relaxation time, on HSE06's bands with spin–orbit coupling, as our own script fitted them to its levels and r²SCAN's", "program": "The DFT code and BoltzTraP2 26.3.1", "known_error": "In our tests on five undoped semimetals at 300 K, it had the wrong sign in two, and missed the measured coefficients by 8 to 79 μV/K, while it gave another, Fe₂VAl, a false gap of about 1 eV. In later tests with the DFT code on ScAs and WSi₂, whose bands overlap by over 1 eV, it had the right signs, and missed their small coefficients by up to 7 μV/K. Our only test on a doped crystal whose bands overlap by over 0.1 eV in r²SCAN was Cu₃SbSe₄, which is really a semiconductor, and there it missed measured coefficients by up to 370 μV/K. Our checks add no k-points between the lines that a note describes, so a value can occasionally be off by several times what they show, above all where many bands cross near an edge, as in a supercell."}, "notes": ["Each mass is that of one parabolic band with as many electrons and the same conductivity or Seebeck coefficient. Those are of the electrons alone, and count the undoped crystal's own among them.", "The values without an axis are for grains of all orientations side by side.", "While one sign of carrier conducts, the coefficient depends on how the relaxation time changes with energy, and not on its length. The second set of values has scattering in proportion to the density of states, which in doped crystals missed measurements by more, nearly always falling short, and sometimes had the wrong sign. Among undoped semimetals it had the measured sign in CoSi, NbP, NbAs, TaAs and ScAs, but on r²SCAN's bands not in Fe₂VAl.", "Doping only moves the Fermi level in the static crystal's bands, which is crude at 10²¹ per cm³. Phonon drag and polarons are left out, and whether the crystal can be so doped or so heated isn't calculated."], "caution": "Some of these results are doubtful; see the notes after them.", "structure": {"cell": {"a": 4.256, "c": 8.267}, "sites": [["Ca", "2a", 0, 0, 0], ["Zn", "2c", "1/3", "2/3", 0.25], ["Ge", "2d", "1/3", "2/3", 0.75]], "relaxed_in": "r²SCAN", "starting_structure": "a calculated one from the Materials Project"}, "values": {"net_doping_per_cm3": [1e+18, 1e+19, 1e+20, 1e+21], "seebeck_coefficient_microvolt_per_K": {"300 K": [-33, -39, -75, -75], "600 K": [-34, -40, -85, -124], "900 K": [-30, -34, -71, -145]}, "seebeck_coefficient_with_scattering_by_density_of_states_microvolt_per_K": {"300 K": [91, 95, 102, -21], "600 K": [71, 73, 87, 24], "900 K": [64, 65, 74, 64]}, "seebeck_coefficient_by_axis_microvolt_per_K": {"a": {"300 K": [5, 0, -35, -79], "600 K": [10, 6, -35, -124], "900 K": [14, 11, -21, -138]}, "c": {"300 K": [-148, -150, -143, -70], "600 K": [-181, -184, -194, -124], "900 K": [-188, -190, -204, -154]}}, "conductivity_over_relaxation_time_1e18_per_ohm_m_s": {"300 K": [12, 12, 15, 61], "600 K": [18, 18, 20, 60], "900 K": [25, 25, 26, 60]}, "conductivity_over_relaxation_time_by_axis_1e18_per_ohm_m_s": {"a": {"300 K": [14, 14, 14, 48], "600 K": [20, 20, 20, 48], "900 K": [29, 29, 28, 51]}, "c": {"300 K": [8.9, 9.5, 17, 88], "600 K": [12, 13, 18, 83], "900 K": [16, 17, 21, 77]}}, "undoped_seebeck_coefficient_microvolt_per_K": {"300 K": -32, "600 K": -34, "900 K": -30}, "undoped_seebeck_coefficient_with_scattering_by_density_of_states_microvolt_per_K": {"300 K": 91, "600 K": 71, "900 K": 64}, "undoped_seebeck_coefficient_by_axis_microvolt_per_K": {"a": {"300 K": 5, "600 K": 10, "900 K": 15}, "c": {"300 K": -148, "600 K": -180, "900 K": -188}}, "undoped_conductivity_over_relaxation_time_1e18_per_ohm_m_s": {"300 K": 12, "600 K": 18, "900 K": 25}, "undoped_conductivity_over_relaxation_time_by_axis_1e18_per_ohm_m_s": {"a": {"300 K": 14, "600 K": 20, "900 K": 29}, "c": {"300 K": 8.8, "600 K": 12, "900 K": 16}}, "undoped_carriers_of_each_sign_per_cm3": {"300 K": 6e+19, "600 K": 9.2e+19, "900 K": 1.4e+20}, "fermi_level_above_the_conduction_band_bottom_eV": {"300 K": [0.0, 0.01, 0.03, 0.16], "600 K": [-0.04, -0.04, 0.0, 0.13], "900 K": [-0.09, -0.09, -0.05, 0.1]}, "conductivity_mass_in_electron_masses": {"300 K": [0.48, 0.49, 0.49, 0.48], "600 K": [0.49, 0.49, 0.49, 0.51], "900 K": [0.52, 0.52, 0.52, 0.54]}, "seebeck_mass_in_electron_masses": {"300 K": [2.2, 2.2, 2.3, 2.8], "600 K": [2.5, 2.5, 2.6, 2.8], "900 K": [2.6, 2.6, 2.6, 2.7]}, "highest_power_factor_over_relaxation_time_1e10_W_per_m_K2_s": {"300 K": 34, "600 K": 91, "900 K": 130}, "doping_at_that_power_factor_per_cm3": {"300 K": 1e+21, "600 K": 1e+21, "900 K": 1e+21}, "seebeck_coefficient_at_that_power_factor_microvolt_per_K": {"300 K": -75, "600 K": -124, "900 K": -145}, "overlap_of_these_bands_eV": 0.26}, "ground_state": {"method": "r²SCAN", "program": "dft", "energy_above_hull_meV_per_atom": 0, "magnetic_order": "none"}, "notes_on_the_results": {"notes": ["The bands are r²SCAN's, corrected by a fit to HSE06's own levels at 40 k-points. Near the edges the fit misses a point that is left out of it by about 4 meV, on average.", "The bands have an overlap of 0.26 eV, against an overlap of 0.42 eV in r²SCAN with spin–orbit coupling. A narrow gap or an overlap can change much with the method, and these results with it.", "Within 0.3 eV of their bottom, the conduction bands have minima at a point near k = (0.5, 0, 0.35) (6 valleys), at M (3 valleys, 0.10 eV higher) and at a point near k = (0.5, 0, 0.21) (6 valleys, 0.17 eV higher). Here k is in the reciprocal axes of the conventional cell. Valleys with a barrier of under 15 meV between them count as one. Where two bands cross, the interpolation can make the crossing look like a valley.", "The sums count the calculated bands' states within 1.2 eV of the band edges, with BoltzTraP2's limit on the Fermi function's argument (fd._FD_XMAX) set to 60. For the second set, our script finds the mean squared velocity at each energy in bins of 0.005 meV, on up to eight randomly shifted k-meshes.", "BoltzTraP2 interpolated the bands from 3,289 k-points that symmetry leaves distinct, and misses further points near the edges by about 2 meV. The crystal's lattice planes lie up to 8.3 Å apart, so each k-point near a band edge was put on a line of 20 across the zone, at right angles to those planes. As a check, the sums were repeated with lines of half as many, and with a Fourier series that is smoother from one line to the next, and on a coarser mesh of the interpolated bands, each time with other random shifts. That changes the given tables of Seebeck coefficients and conductivities by 5% or less, with a coefficient's size taken as at least 86 μV/K and at most 500.", "If the real crystal has a gap, even HSE06 may leave it too narrow or closed, since the structure was relaxed without one, which can move the bonds that set it.", "The undoped crystal's own electrons and holes change the coefficient by 10 μV/K or more up to 10²⁰ per cm³ at 300 K, up to 10²¹ at 600 K and up to 10²¹ at 900 K, and the second set's often at heavier doping and lower temperature too. Those values hang on the overlap, and on giving electrons and holes the same relaxation time.", "The undoped values hang on the overlap, and the coefficient above all on the assumption that electrons and holes have the same relaxation time. At 300, 600 and 900 K the two sets disagree even in its sign, so the bands alone don't settle it.", "The highest power factor is sought among the dopings of 10¹⁷ to 10²¹ per cm³ that give the coefficient the carriers' own sign, and leave the Fermi level within 0.5 eV of the overlap. At 300, 600 and 900 K it is still rising at one of those limits. At 300 K its coefficient is under 100 μV/K in size, so the carriers' own conduction of heat would leave a poor thermoelectric.", "The remaining notes are on the crystal's structure and ground state.", "Learned potentials relaxed some other structures of this formula and put them higher, and DFT didn't calculate them, so one may still be lower."]}, "run_times": {"this_property": ["r²SCAN+SOC single point with band energies, 26 runs (6 atoms, 500 k-points): from 6 s (bands at 8 k-points) to 56 s (bands at 176 k-points) on 16 vCPUs, summing to 12 min.", "Gaussian-process model of a hybrid's correction to the bands, 3 runs: 2 s each on 4 vCPUs (Intel Xeon), summing to 6 s.", "HSE06+SOC single point with band energies, 2 runs (6 atoms, 75 k-points, light settings): 3.6 min (bands at 12 k-points) and 6.4 min (bands at 18 k-points) on 16 vCPUs (AMD EPYC).", "BoltzTraP2, band interpolation and Boltzmann transport, 2 runs (6 atoms, 7 bands, 3,289 irreducible k-points): 2.9 to 6.5 min each on 4 vCPUs.", "BoltzTraP2, band interpolation and Boltzmann transport, 2 runs (6 atoms, 7 bands): 3.3 min (3,289 irreducible k-points) and 3.6 min (2,724 irreducible k-points) on 16 vCPUs (AMD EPYC).", "BoltzTraP2, band interpolation and search for valleys (6 atoms, 7 bands, 654 irreducible k-points): 57 s on 4 vCPUs (AMD EPYC).", "Together these used 8.3 vCPU-hours."]}}